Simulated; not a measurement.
{"material": "WGe₂ on ZnTe(001)", "family": "semiconductors under one contact", "design": {"semiconductor": "ZnTe", "face": "(001)", "contact": "WGe2"}, "name": "WGe₂ on ZnTe(001)", "semiconductor": "ZnTe", "semiconductor_face": "(001)", "contact": "WGe2", "contact_structure": "MoSi₂ type", "contact_space_group": "I4/mmm", "spin": "none, so any magnetic order is left out", "terminating_element": null, "segregated_element": null, "method": "Periodic cells of alternating semiconductor and contact, each with two interfaces and its own orientation of the contact, which takes the strain. The learned potential PET-MAD chose each cell's endings and arrangement. Our DFT code then relaxed all but the semiconductor's middle in r²SCAN (PAW, 480 eV). A barrier joins r²SCAN's Fermi level to the bulk's HSE06 band edges through the electrostatic potential in that middle, with spin–orbit coupling in the valence edge. It and the interface energy are means of the cell's two interfaces. The interface energy is against the bulk semiconductor and the strained contact, whose strain energy is the learned potential's, at the chemical potentials given, which are in the middle of any range that is left free, and against the pure element for any added atoms. That with no reservoir has each cell at the potentials that favour it least, of those that the two crystals allow. A relaxation has settled once its forces are under 0.12 eV/Å and the next step promises under 0.03 eV, or once they are under 0.35 eV/Å and two steps have gained under 0.03 eV.", "check_against_measurements": {"summary": "The calculated electron barriers were compared with 84 published values, for cleanly laid metals and a few silicides on 16 semiconductors, and their difference between two semiconductors under one contact was 0.42 eV off (root mean square), or 0.38 eV without two partly finished cases. Diamond, SiC, GaN and ZnO were then set aside, as their barriers had been 0.6 to 1.2 eV off in separate checks of changing the contact, and on the other eleven it was 0.30 eV off, against 0.58 eV for predicting none, with barriers that were 0.16 eV too low on average, and nearly 0.4 eV on ZnS, ZnTe and CdTe. The difference between two contacts on one III–V crystal was worse than predicting none, and so was that between two nitrides or other such compounds on Si or Ge. On Ge, counting a later comparison, six of the seven contacts that were calculated under 0.35 eV measure 0.49 to 0.60. The ordered alloys, InAs, GaSb, AlSb, AlP, BP, BAs, BeTe, CdSe, the polar faces of CdS, compound contacts on any of these but Si and Ge, hole barriers, interface energies and the effect of changing the face are unchecked.", "properties": {"electron barrier": {"bar": "missed, with an error in a change of 0.42 eV, against a bar of 0.40 and 1.50 for predicting no change, once two partly finished cases are counted", "least_change_taken_as_resolved": "0.45 eV"}}, "failed": {"a barrier's change between two contacts on one III–V crystal": "an error in a change of 0.22 eV, against a bar of 0.40 and 0.17 for predicting no change", "a barrier's change between two nitrides or other such compounds on Si or Ge": "an error in a change of 0.36 eV, against a bar of 0.40 and 0.26 for predicting no change"}}, "notes": ["every interface is clean and at 0 K; the search lets the outer 3 to 4 Å of each crystal mix, which for a reactive metal can take up most or all of the contact, as that may be only 11 Å thick", "the search is short and can miss the lowest arrangement, and the barriers have no image lowering or band bending", "the k-mesh is shifted to leave out the zone's centre, so states at a band's very edge aren't sampled; a negative barrier means that the Fermi level lies in the band, and its size is rough", "VASP supplied the band edges' small steps from the k-mesh to the true extrema, and the spin–orbit shift"], "caution": "Some of these results are doubtful; see the notes after them.", "electron_barrier_eV": 1.3, "hole_barrier_eV": 0.66, "hse06_band_gap_eV": 1.96, "interface_energy_J_per_m2": 1.31, "interface_energy_with_no_reservoir_J_per_m2": 1.55, "values_are": "means over the cells", "cells_without_a_result": 0, "barrier_standard_error_eV": 0.07, "barrier_standard_error_is": "from the 0.14 eV by which such a contact's cells usually scatter", "chemical_potentials_against_the_elements_eV": {"Zn": -0.57, "Te": -0.57, "W": 0.13, "Ge": 0.13}, "cells": [{"contact_face": "(101)", "contact_strains_percent": [-2.1, -2.4], "area_angstrom2": 112.2, "formula": "Ge81Te42W32Zn47", "electron_barrier_eV": 1.36, "hole_barrier_eV": 0.6, "interface_energy_J_per_m2": 1.21, "rough_electron_barriers_at_the_semiconductors_upper_and_lower_faces_from_the_field_in_its_middle_eV": [1.29, 1.43], "k_mesh": [4, 2, 1], "largest_force_eV_per_angstrom": 0.085, "relaxation_settled": true, "thickest_mixed_layer_angstrom": 0.0, "contact_atoms": 113, "contact_atoms_over_3.6_angstrom_from_the_semiconductors": 86, "structure_from_the_learned_potential": {"lattice_angstrom": [[8.647, 0.0, 0.0], [0.0, 12.971, 0.0], [-2.7, 0.199, 38.804]], "species": ["Ge", "Ge", "Ge", "Ge", "Ge", "Ge", "Ge", "Ge", "W", "W", "W", "W", "W", "W", "W", "W", "Ge", "Ge", "Ge", "Ge", "Ge", "Ge", "Ge", "Ge", "Ge", "Ge", "Ge", "Ge", "Ge", "Ge", "Ge", "Ge", "Ge", "Zn", "Zn", "Zn", "Zn", "Zn", "Te", "Te", "Te", "Te", "Te", "Te", "Zn", "Zn", "Zn", "Zn", "Zn", "Zn", "Te", "Te", "Te", "Te", "Te", "Te", "Zn", "Zn", "Zn", "Zn", "Zn", "Zn", "Te", "Te", "Te", "Te", "Te", "Te", "Zn", "Zn", "Zn", "Zn", "Zn", "Zn", "Te", "Te", "Te", "Te", "Te", "Te", "Zn", "Zn", "Zn", "Zn", "Zn", "Zn", "Te", "Te", "Te", "Te", "Te", "Te", "Zn", "Zn", "Zn", "Zn", "Zn", "Zn", "Te", "Te", "Te", "Te", "Te", "Te", "Zn", "Zn", "Zn", "Zn", "Zn", "Zn", "Te", "Te", "Te", "Te", "Te", "Te", "Zn", "Zn", "Zn", "Zn", "Zn", "Zn", "Ge", "Ge", "Ge", "Ge", "Ge", "Ge", "Ge", "Ge", "Ge", "Ge", "Ge", "Ge", "Ge", "Ge", "Ge", "Ge", "W", "W", "W", "W", "W", "W", "W", "W", "Ge", "Ge", "Ge", "Ge", "Ge", "Ge", "Ge", "Ge", "Ge", "Ge", "Ge", "Ge", "Ge", "Ge", "Ge", "Ge", "W", "W", "W", "W", "W", "W", "W", "W", "Ge", "Ge", "Ge", "Ge", "Ge", "Ge", "Ge", "Ge", "Ge", "Ge", "Ge", "Ge", "Ge", "Ge", "Ge", "Ge", "W", "W", "W", "W", "W", "W", "W", "W", "Ge", "Ge", "Ge", "Ge", "Ge", "Ge", "Ge", "Ge"], "cartesian_positions_angstrom": [[5.839, 2.72, -16.255], [5.84, 5.95, -16.256], [1.519, 4.334, -16.275], [1.51, 7.576, -16.257], [1.51, 1.093, -16.256], [5.838, 9.199, -16.253], [5.838, 12.441, -16.253], [1.508, 10.821, -16.234], [3.997, 10.819, -15.307], [8.33, 2.715, -15.314], [8.33, 5.951, -15.31], [4.0, 7.569, -15.272], [4.001, 1.098, -15.268], [8.322, 12.451, -15.178], [8.324, 9.188, -15.175], [4.0, 4.334, -15.179], [2.156, 9.176, -14.179], [6.462, 4.335, -14.188], [2.155, 12.461, -14.178], [6.477, 1.121, -14.166], [6.477, 7.55, -14.166], [2.142, 2.714, -14.156], [2.143, 5.957, -14.156], [6.431, 10.82, -14.118], [8.656, 4.321, -13.064], [4.418, 12.411, -13.052], [4.414, 9.212, -13.054], [0.094, 10.816, -12.998], [0.08, 1.235, -12.999], [0.083, 7.411, -12.992], [4.416, 6.03, -12.999], [4.415, 2.623, -12.995], [2.573, 10.82, -11.811], [6.621, 2.079, -11.57], [6.619, 6.579, -11.57], [2.284, 6.496, -11.502], [2.281, 2.171, -11.503], [6.794, 10.819, -11.403], [6.526, 4.328, -10.053], [2.154, 4.332, -9.945], [2.142, 0.042, -9.92], [2.143, 8.62, -9.919], [6.461, 8.663, -9.904], [6.46, 12.968, -9.9], [4.363, 4.327, -8.468], [8.635, 4.326, -8.431], [4.291, 8.652, -8.387], [4.288, 12.974, -8.385], [8.631, 8.629, -8.387], [8.631, 0.024, -8.384], [4.33, 2.183, -6.891], [4.331, 6.471, -6.891], [4.316, 10.812, -6.867], [-0.003, 2.184, -6.873], [-0.003, 6.468, -6.874], [8.651, 10.811, -6.883], [6.486, 10.809, -5.35], [6.486, 2.162, -5.35], [6.486, 6.486, -5.35], [2.162, 10.809, -5.35], [2.162, 2.162, -5.35], [2.162, 6.486, -5.35], [6.486, 12.971, -3.822], [6.486, 4.324, -3.822], [6.486, 8.647, -3.822], [2.162, 12.971, -3.822], [2.162, 4.324, -3.822], [2.162, 8.647, -3.822], [0.0, 8.647, -2.293], [0.0, 0.0, -2.293], [0.0, 4.324, -2.293], [4.324, 8.647, -2.293], [4.324, 0.0, -2.293], [4.324, 4.324, -2.293], [0.0, 10.809, -0.764], [0.0, 2.162, -0.764], [0.0, 6.486, -0.764], [4.324, 10.809, -0.764], [4.324, 2.162, -0.764], [4.324, 6.486, -0.764], [2.162, 6.486, 0.764], [2.162, 10.809, 0.764], [2.162, 2.162, 0.764], [6.486, 6.486, 0.764], [6.486, 10.809, 0.764], [6.486, 2.162, 0.764], [2.162, 8.647, 2.293], [2.162, 12.971, 2.293], [2.162, 4.324, 2.293], [6.486, 8.647, 2.293], [6.486, 12.971, 2.293], [6.486, 4.324, 2.293], [4.324, 4.324, 3.822], [4.324, 8.647, 3.822], [4.324, 0.0, 3.822], [8.647, 4.324, 3.822], [8.647, 8.647, 3.822], [8.647, 0.0, 3.822], [4.324, 6.486, 5.35], [4.324, 10.809, 5.35], [4.324, 2.162, 5.35], [8.647, 6.486, 5.35], [8.647, 10.809, 5.35], [8.647, 2.162, 5.35], [6.484, 2.159, 6.853], [6.478, 6.49, 6.877], [6.496, 10.79, 6.884], [2.164, 2.148, 6.855], [2.17, 6.508, 6.874], [2.152, 10.809, 6.887], [2.145, 4.308, 8.37], [6.479, 0.018, 8.388], [6.485, 8.63, 8.428], [2.168, 8.651, 8.431], [6.572, 4.303, 8.411], [2.228, 0.021, 8.432], [4.367, 4.205, 9.767], [0.038, 0.203, 9.833], [0.021, 8.487, 9.966], [4.345, 8.751, 9.989], [4.395, 12.968, 10.051], [0.076, 4.281, 10.056], [4.156, 10.894, 11.516], [8.497, 6.333, 11.527], [8.581, 2.395, 11.714], [4.246, 1.833, 11.742], [4.021, 7.325, 11.921], [8.308, 9.807, 11.949], [3.91, 4.697, 12.04], [8.236, 12.414, 12.046], [1.522, 4.528, 12.602], [5.854, 12.642, 12.613], [6.003, 9.373, 12.706], [1.744, 7.8, 12.743], [2.27, 1.248, 13.097], [6.614, 2.946, 13.102], [6.692, 6.145, 13.184], [2.367, 11.025, 13.189], [0.592, 2.866, 14.327], [4.917, 1.335, 14.329], [0.553, 6.168, 14.348], [4.873, 11.009, 14.352], [4.97, 7.737, 14.36], [0.652, 9.435, 14.365], [5.011, 4.544, 14.382], [0.685, 12.627, 14.387], [7.375, 11.033, 15.017], [3.054, 6.139, 15.02], [7.391, 1.214, 15.052], [3.067, 2.986, 15.053], [7.408, 7.857, 15.128], [3.086, 9.322, 15.146], [7.433, 4.507, 15.236], [3.108, 12.669, 15.237], [1.226, 11.014, 16.345], [5.587, 12.632, 16.281], [1.228, 1.312, 16.328], [5.552, 2.89, 16.326], [1.264, 4.54, 16.277], [5.552, 6.162, 16.34], [1.239, 7.757, 16.305], [5.568, 9.418, 16.302], [3.737, 11.018, 17.387], [8.063, 12.641, 17.383], [3.74, 1.288, 17.38], [8.063, 2.912, 17.376], [3.739, 4.533, 17.379], [8.061, 6.156, 17.383], [3.741, 7.779, 17.38], [8.064, 9.398, 17.385], [6.236, 11.019, 18.383], [1.91, 12.64, 18.397], [6.237, 1.285, 18.38], [1.913, 2.913, 18.38], [6.233, 4.532, 18.39], [1.913, 6.154, 18.378], [6.235, 7.779, 18.386], [1.913, 9.394, 18.388], [0.01, 11.02, 19.409], [4.343, 12.638, 19.405], [0.013, 1.288, 19.409], [4.337, 2.913, 19.406], [0.019, 4.532, 19.397], [4.335, 6.156, 19.404], [0.016, 7.779, 19.406], [4.341, 9.398, 19.41], [2.517, 11.018, 20.479], [6.825, 12.638, 20.49], [2.511, 1.288, 20.474], [6.839, 2.91, 20.464], [2.501, 4.532, 20.484], [6.839, 6.153, 20.466], [2.511, 7.776, 20.474], [6.826, 9.398, 20.49], [5.011, 11.018, 21.539], [0.68, 12.638, 21.495], [5.006, 1.288, 21.503], [0.687, 2.909, 21.51], [5.005, 4.532, 21.479], [0.686, 6.155, 21.509], [5.007, 7.776, 21.505], [0.68, 9.397, 21.493]]}, "structure_relaxed_in_r2scan": {"lattice_angstrom": [[8.647, 0.0, 0.0], [0.0, 12.971, 0.0], [-2.63, 0.203, 38.842]], "species": ["Ge", "Ge", "Ge", "Ge", "Ge", "Ge", "Ge", "Ge", "W", "W", "W", "W", "W", "W", "W", "W", "Ge", "Ge", "Ge", "Ge", "Ge", "Ge", "Ge", "Ge", "Ge", "Ge", "Ge", "Ge", "Ge", "Ge", "Ge", "Ge", "Ge", "Zn", "Zn", "Zn", "Zn", "Zn", "Te", "Te", "Te", "Te", "Te", "Te", "Zn", "Zn", "Zn", "Zn", "Zn", "Zn", "Te", "Te", "Te", "Te", "Te", "Te", "Zn", "Zn", "Zn", "Zn", "Zn", "Zn", "Te", "Te", "Te", "Te", "Te", "Te", "Zn", "Zn", "Zn", "Zn", "Zn", "Zn", "Te", "Te", "Te", "Te", "Te", "Te", "Zn", "Zn", "Zn", "Zn", "Zn", "Zn", "Te", "Te", "Te", "Te", "Te", "Te", "Zn", "Zn", "Zn", "Zn", "Zn", "Zn", "Te", "Te", "Te", "Te", "Te", "Te", "Zn", "Zn", "Zn", "Zn", "Zn", "Zn", "Te", "Te", "Te", "Te", "Te", "Te", "Zn", "Zn", "Zn", "Zn", "Zn", "Zn", "Ge", "Ge", "Ge", "Ge", "Ge", "Ge", "Ge", "Ge", "Ge", "Ge", "Ge", "Ge", "Ge", "Ge", "Ge", "Ge", "W", "W", "W", "W", "W", "W", "W", "W", "Ge", "Ge", "Ge", "Ge", "Ge", "Ge", "Ge", "Ge", "Ge", "Ge", "Ge", "Ge", "Ge", "Ge", "Ge", "Ge", "W", "W", "W", "W", "W", "W", "W", "W", "Ge", "Ge", "Ge", "Ge", "Ge", "Ge", "Ge", "Ge", "Ge", "Ge", "Ge", "Ge", "Ge", "Ge", "Ge", "Ge", "W", "W", "W", "W", "W", "W", "W", "W", "Ge", "Ge", "Ge", "Ge", "Ge", "Ge", "Ge", "Ge"], "cartesian_positions_angstrom": [[5.792, 2.722, -16.26], [5.792, 5.936, -16.261], [1.477, 4.329, -16.276], [1.462, 7.561, -16.262], [1.462, 1.097, -16.26], [5.793, 9.199, -16.241], [5.793, 12.431, -16.24], [1.457, 10.815, -16.25], [3.964, 10.814, -15.329], [8.3, 2.716, -15.36], [8.3, 5.943, -15.36], [3.968, 7.552, -15.311], [3.967, 1.107, -15.308], [8.296, 12.448, -15.201], [8.297, 9.181, -15.202], [3.97, 4.33, -15.188], [2.129, 9.172, -14.206], [6.455, 4.33, -14.15], [2.13, 12.457, -14.206], [6.44, 1.119, -14.159], [6.44, 7.541, -14.16], [2.103, 2.727, -14.143], [2.104, 5.932, -14.144], [6.388, 10.814, -14.072], [8.658, 4.328, -13.106], [4.435, 12.411, -13.126], [4.434, 9.218, -13.125], [0.112, 10.814, -13.075], [0.041, 1.331, -13.053], [0.042, 7.322, -13.053], [4.429, 5.998, -13.06], [4.428, 2.659, -13.059], [2.637, 10.818, -11.983], [6.555, 2.077, -11.545], [6.555, 6.577, -11.545], [2.26, 6.474, -11.498], [2.26, 2.184, -11.498], [6.77, 10.812, -11.45], [6.543, 4.327, -10.007], [2.193, 4.328, -9.92], [2.158, 0.026, -9.943], [2.159, 8.63, -9.943], [6.486, 8.669, -9.902], [6.486, 12.955, -9.902], [4.383, 4.326, -8.426], [8.652, 4.326, -8.408], [4.281, 8.648, -8.397], [4.281, 12.974, -8.397], [8.668, 8.622, -8.395], [8.667, 0.028, -8.395], [4.337, 2.17, -6.878], [4.337, 6.48, -6.878], [4.32, 10.811, -6.871], [0.001, 2.177, -6.865], [0.001, 6.474, -6.865], [8.656, 10.811, -6.884], [6.486, 10.809, -5.35], [6.486, 2.162, -5.35], [6.486, 6.486, -5.35], [2.162, 10.809, -5.35], [2.162, 2.162, -5.35], [2.162, 6.486, -5.35], [6.486, 12.971, -3.822], [6.486, 4.324, -3.822], [6.486, 8.647, -3.822], [2.162, 12.971, -3.822], [2.162, 4.324, -3.822], [2.162, 8.647, -3.822], [0.0, 8.647, -2.293], [0.0, 0.0, -2.293], [0.0, 4.324, -2.293], [4.324, 8.647, -2.293], [4.324, 0.0, -2.293], [4.324, 4.324, -2.293], [0.0, 10.809, -0.764], [0.0, 2.162, -0.764], [0.0, 6.486, -0.764], [4.324, 10.809, -0.764], [4.324, 2.162, -0.764], [4.324, 6.486, -0.764], [2.162, 6.486, 0.764], [2.162, 10.809, 0.764], [2.162, 2.162, 0.764], [6.486, 6.486, 0.764], [6.486, 10.809, 0.764], [6.486, 2.162, 0.764], [2.162, 8.647, 2.293], [2.162, 12.971, 2.293], [2.162, 4.324, 2.293], [6.486, 8.647, 2.293], [6.486, 12.971, 2.293], [6.486, 4.324, 2.293], [4.324, 4.324, 3.822], [4.324, 8.647, 3.822], [4.324, 0.0, 3.822], [8.647, 4.324, 3.822], [8.647, 8.647, 3.822], [8.647, 0.0, 3.822], [4.324, 6.486, 5.35], [4.324, 10.809, 5.35], [4.324, 2.162, 5.35], [8.647, 6.486, 5.35], [8.647, 10.809, 5.35], [8.647, 2.162, 5.35], [6.482, 2.169, 6.86], [6.47, 6.49, 6.88], [6.497, 10.795, 6.883], [2.161, 2.133, 6.858], [2.17, 6.518, 6.874], [2.142, 10.815, 6.892], [2.13, 4.309, 8.362], [6.473, 0.023, 8.395], [6.47, 8.635, 8.43], [2.151, 8.659, 8.439], [6.538, 4.312, 8.427], [2.19, 0.017, 8.452], [4.327, 4.118, 9.781], [0.003, 0.313, 9.87], [-0.004, 8.461, 9.966], [4.328, 8.774, 9.988], [4.376, 12.966, 10.025], [0.062, 4.331, 10.025], [4.145, 10.901, 11.548], [8.487, 6.341, 11.574], [8.51, 2.491, 11.695], [4.172, 1.761, 11.749], [4.053, 7.337, 11.909], [8.338, 9.795, 11.946], [3.919, 4.709, 12.045], [8.243, 12.384, 12.047], [1.56, 4.523, 12.648], [5.895, 12.65, 12.659], [6.094, 9.396, 12.787], [1.853, 7.773, 12.834], [2.157, 1.283, 13.004], [6.546, 2.918, 13.038], [6.646, 6.149, 13.12], [2.331, 11.023, 13.131], [0.597, 2.874, 14.341], [4.934, 1.33, 14.341], [0.564, 6.16, 14.363], [4.883, 11.014, 14.366], [4.983, 7.746, 14.36], [0.673, 9.418, 14.362], [5.015, 4.532, 14.372], [0.691, 12.637, 14.372], [7.408, 11.033, 14.996], [3.084, 6.129, 15.031], [7.412, 1.234, 15.073], [3.086, 2.956, 15.072], [7.425, 7.838, 15.116], [3.104, 9.342, 15.139], [7.433, 4.504, 15.18], [3.11, 12.679, 15.174], [1.249, 11.018, 16.316], [5.585, 12.636, 16.292], [1.248, 1.301, 16.323], [5.575, 2.897, 16.322], [1.258, 4.532, 16.293], [5.577, 6.155, 16.316], [1.253, 7.761, 16.31], [5.584, 9.41, 16.305], [3.755, 11.015, 17.387], [8.074, 12.636, 17.381], [3.754, 1.295, 17.374], [8.078, 2.905, 17.376], [3.751, 4.533, 17.379], [8.077, 6.157, 17.386], [3.754, 7.768, 17.367], [8.077, 9.404, 17.376], [6.252, 11.02, 18.384], [1.932, 12.638, 18.392], [6.255, 1.284, 18.388], [1.931, 2.909, 18.388], [6.254, 4.531, 18.386], [1.931, 6.154, 18.383], [6.256, 7.779, 18.388], [1.933, 9.397, 18.388], [0.034, 11.019, 19.429], [4.358, 12.633, 19.433], [0.032, 1.288, 19.431], [4.358, 2.904, 19.426], [0.035, 4.531, 19.42], [4.358, 6.159, 19.424], [0.033, 7.774, 19.429], [4.359, 9.405, 19.431], [2.536, 11.017, 20.467], [6.848, 12.635, 20.482], [2.534, 1.284, 20.464], [6.863, 2.914, 20.454], [2.528, 4.533, 20.473], [6.862, 6.151, 20.454], [2.535, 7.781, 20.46], [6.848, 9.398, 20.477], [5.033, 11.017, 21.57], [0.71, 12.644, 21.518], [5.028, 1.285, 21.532], [0.715, 2.915, 21.535], [5.032, 4.532, 21.495], [0.715, 6.149, 21.533], [5.028, 7.779, 21.53], [0.71, 9.391, 21.518]]}}, {"contact_face": "(101)", "contact_strains_percent": [4.1, -2.1], "area_angstrom2": 74.8, "formula": "Ge50Te32W20Zn36", "electron_barrier_eV": 1.42, "hole_barrier_eV": 0.54, "interface_energy_J_per_m2": 1.17, "k_mesh": [4, 4, 1], "largest_force_eV_per_angstrom": 0.096, "relaxation_settled": true, "thickest_mixed_layer_angstrom": 0.0, "contact_atoms": 70, "contact_atoms_over_3.6_angstrom_from_the_semiconductors": 52, "structure_from_the_learned_potential": {"lattice_angstrom": [[-8.647, 0.0, 0.0], [-4.324, -8.647, 0.0], [-3.891, -4.339, 41.42]], "species": ["Ge", "Ge", "Ge", "Ge", "Ge", "W", "W", "W", "W", "W", "Ge", "Ge", "Ge", "Ge", "Ge", "Ge", "Ge", "Ge", "Ge", "Ge", "Zn", "Zn", "Zn", "Zn", "Te", "Te", "Te", "Te", "Zn", "Zn", "Zn", "Zn", "Te", "Te", "Te", "Te", "Zn", "Zn", "Zn", "Zn", "Te", "Te", "Te", "Te", "Zn", "Zn", "Zn", "Zn", "Te", "Te", "Te", "Te", "Zn", "Zn", "Zn", "Zn", "Te", "Te", "Te", "Te", "Zn", "Zn", "Zn", "Zn", "Te", "Te", "Te", "Te", "Zn", "Zn", "Zn", "Zn", "Te", "Te", "Te", "Te", "Zn", "Zn", "Zn", "Zn", "Te", "Te", "Te", "Te", "Zn", "Zn", "Zn", "Zn", "Ge", "Ge", "Ge", "Ge", "Ge", "Ge", "Ge", "Ge", "Ge", "Ge", "W", "W", "W", "W", "W", "Ge", "Ge", "Ge", "Ge", "Ge", "Ge", "Ge", "Ge", "Ge", "Ge", "W", "W", "W", "W", "W", "Ge", "Ge", "Ge", "Ge", "Ge", "Ge", "Ge", "Ge", "Ge", "Ge", "W", "W", "W", "W", "W", "Ge", "Ge", "Ge", "Ge", "Ge"], "cartesian_positions_angstrom": [[-10.067, -8.633, -16.148], [-5.744, -3.437, -16.129], [-1.426, -1.723, -16.116], [-5.75, -6.895, -16.117], [-10.068, -5.181, -16.126], [-8.246, -6.907, -15.202], [-3.923, -1.71, -15.201], [-8.248, -3.464, -15.106], [-3.924, -5.15, -15.106], [-12.57, -8.631, -15.073], [-6.392, -8.632, -14.133], [-6.395, -5.164, -14.098], [-2.069, -3.453, -14.093], [-6.404, -1.714, -14.09], [-10.73, -6.903, -14.089], [-8.602, -8.634, -13.046], [-8.623, -5.406, -12.971], [-4.305, -3.234, -12.981], [-4.351, -6.837, -12.97], [-8.673, -1.793, -12.967], [-6.562, -6.374, -11.562], [-2.242, -2.264, -11.566], [-6.532, -2.162, -11.475], [-10.861, -6.469, -11.473], [-6.515, -8.646, -10.058], [-6.464, 0.007, -9.927], [-6.462, -4.286, -9.892], [-10.787, -4.348, -9.889], [-0.033, 0.002, -8.468], [-8.618, -8.644, -8.424], [-4.304, -4.31, -8.367], [-8.627, -4.331, -8.369], [-4.332, -6.5, -6.89], [-8.639, -6.5, -6.871], [-8.655, -2.143, -6.89], [-4.316, -2.142, -6.87], [-6.486, -2.162, -5.35], [-2.162, -2.162, -5.35], [-6.486, -6.486, -5.35], [-10.809, -6.486, -5.35], [-6.486, 0.0, -3.822], [-2.162, 0.0, -3.822], [-6.486, -4.324, -3.822], [-10.809, -4.324, -3.822], [-4.324, -4.324, -2.293], [-8.647, -4.324, -2.293], [0.0, 0.0, -2.293], [-4.324, 0.0, -2.293], [-4.324, -2.162, -0.764], [-8.647, -2.162, -0.764], [-4.324, -6.486, -0.764], [-8.647, -6.486, -0.764], [-10.809, -6.486, 0.764], [-6.486, -6.486, 0.764], [-6.486, -2.162, 0.764], [-2.162, -2.162, 0.764], [-10.809, -4.324, 2.293], [-6.486, -4.324, 2.293], [-6.486, 0.0, 2.293], [-2.162, 0.0, 2.293], [-8.647, -8.647, 3.822], [-4.324, -8.647, 3.822], [-4.324, -4.324, 3.822], [-8.647, -4.324, 3.822], [-8.647, -6.486, 5.35], [-4.324, -6.486, 5.35], [-4.324, -2.162, 5.35], [-8.647, -2.162, 5.35], [-2.162, -2.167, 6.865], [-6.485, -2.18, 6.881], [-10.809, -6.483, 6.866], [-6.485, -6.472, 6.882], [-10.808, -8.645, 8.382], [-2.162, -0.008, 8.383], [-2.186, -4.325, 8.399], [-6.48, -4.326, 8.448], [-4.323, -8.638, 9.896], [-4.324, -0.024, 9.899], [-8.69, -4.326, 9.93], [-4.301, -4.327, 9.99], [-8.684, -2.135, 11.422], [-8.68, -6.522, 11.418], [-4.352, -6.524, 11.5], [-4.352, -2.137, 11.507], [-6.57, -2.248, 13.015], [-2.191, -1.802, 12.992], [-10.837, -6.84, 12.981], [-6.566, -6.41, 13.009], [-6.241, -4.334, 14.496], [-6.427, -0.39, 14.693], [-6.422, -8.26, 14.698], [-10.327, -5.633, 14.983], [-1.674, -3.024, 14.988], [-7.942, -2.601, 15.555], [-7.954, -6.058, 15.565], [-4.354, -7.734, 16.023], [-4.364, -0.923, 16.031], [-4.454, -4.33, 16.158], [-7.045, -7.836, 17.234], [-7.044, -0.819, 17.232], [-2.81, -2.62, 17.288], [-11.456, -6.032, 17.288], [-6.989, -4.328, 17.263], [-0.892, -0.95, 17.872], [-9.522, -4.327, 17.895], [-9.541, -7.708, 17.88], [-5.253, -6.094, 18.11], [-5.253, -2.56, 18.109], [-3.354, -0.84, 19.188], [-7.74, -2.6, 19.13], [-3.346, -4.325, 19.206], [-7.74, -6.053, 19.131], [-12.004, -7.812, 19.186], [-5.882, -0.874, 20.236], [-1.564, -2.597, 20.231], [-5.883, -4.327, 20.246], [-10.212, -6.057, 20.231], [-5.882, -7.777, 20.236], [-8.4, -0.867, 21.187], [-4.071, -2.598, 21.216], [-8.398, -4.326, 21.186], [-4.07, -6.052, 21.216], [-8.4, -7.784, 21.189], [-2.174, -0.872, 22.212], [-6.504, -2.59, 22.198], [-2.172, -4.326, 22.211], [-6.504, -6.062, 22.198], [-10.822, -7.782, 22.211], [-4.675, -0.861, 23.268], [-9.01, -2.597, 23.249], [-4.669, -4.326, 23.276], [-9.009, -6.056, 23.249], [-4.675, -7.792, 23.268], [-7.188, -0.875, 24.255], [-2.871, -2.585, 24.276], [-7.181, -4.325, 24.237], [-11.518, -6.065, 24.277], [-7.187, -7.775, 24.256]]}, "structure_relaxed_in_r2scan": {"lattice_angstrom": [[-8.647, 0.0, 0.0], [-4.324, -8.647, 0.0], [-4.004, -4.33, 41.459]], "species": ["Ge", "Ge", "Ge", "Ge", "Ge", "W", "W", "W", "W", "W", "Ge", "Ge", "Ge", "Ge", "Ge", "Ge", "Ge", "Ge", "Ge", "Ge", "Zn", "Zn", "Zn", "Zn", "Te", "Te", "Te", "Te", "Zn", "Zn", "Zn", "Zn", "Te", "Te", "Te", "Te", "Zn", "Zn", "Zn", "Zn", "Te", "Te", "Te", "Te", "Zn", "Zn", "Zn", "Zn", "Te", "Te", "Te", "Te", "Zn", "Zn", "Zn", "Zn", "Te", "Te", "Te", "Te", "Zn", "Zn", "Zn", "Zn", "Te", "Te", "Te", "Te", "Zn", "Zn", "Zn", "Zn", "Te", "Te", "Te", "Te", "Zn", "Zn", "Zn", "Zn", "Te", "Te", "Te", "Te", "Zn", "Zn", "Zn", "Zn", "Ge", "Ge", "Ge", "Ge", "Ge", "Ge", "Ge", "Ge", "Ge", "Ge", "W", "W", "W", "W", "W", "Ge", "Ge", "Ge", "Ge", "Ge", "Ge", "Ge", "Ge", "Ge", "Ge", "W", "W", "W", "W", "W", "Ge", "Ge", "Ge", "Ge", "Ge", "Ge", "Ge", "Ge", "Ge", "Ge", "W", "W", "W", "W", "W", "Ge", "Ge", "Ge", "Ge", "Ge"], "cartesian_positions_angstrom": [[-10.084, -8.647, -16.214], [-5.756, -3.452, -16.178], [-1.436, -1.732, -16.151], [-5.763, -6.914, -16.149], [-10.078, -5.19, -16.18], [-8.292, -6.932, -15.324], [-3.96, -1.714, -15.318], [-8.274, -3.482, -15.184], [-3.947, -5.163, -15.184], [-12.598, -8.644, -15.151], [-6.426, -8.648, -14.13], [-6.4, -5.137, -14.123], [-2.091, -3.496, -14.133], [-6.395, -1.676, -14.11], [-10.728, -6.947, -14.122], [-8.602, -8.625, -13.12], [-8.601, -5.45, -13.064], [-4.283, -3.178, -13.057], [-4.363, -6.849, -13.074], [-8.683, -1.809, -13.078], [-6.487, -6.382, -11.584], [-2.155, -2.263, -11.579], [-6.524, -2.134, -11.511], [-10.843, -6.506, -11.518], [-6.511, -8.645, -10.026], [-6.489, 0.004, -9.919], [-6.465, -4.281, -9.924], [-10.789, -4.364, -9.924], [-0.048, 0.001, -8.436], [-8.616, -8.646, -8.424], [-4.301, -4.306, -8.386], [-8.624, -4.34, -8.386], [-4.331, -6.488, -6.885], [-8.641, -6.499, -6.873], [-8.655, -2.158, -6.886], [-4.318, -2.147, -6.873], [-6.486, -2.162, -5.35], [-2.162, -2.162, -5.35], [-6.486, -6.486, -5.35], [-10.809, -6.486, -5.35], [-6.486, 0.0, -3.822], [-2.162, 0.0, -3.822], [-6.486, -4.324, -3.822], [-10.809, -4.324, -3.822], [-4.324, -4.324, -2.293], [-8.647, -4.324, -2.293], [0.0, 0.0, -2.293], [-4.324, 0.0, -2.293], [-4.324, -2.162, -0.764], [-8.647, -2.162, -0.764], [-4.324, -6.486, -0.764], [-8.647, -6.486, -0.764], [-10.809, -6.486, 0.764], [-6.486, -6.486, 0.764], [-6.486, -2.162, 0.764], [-2.162, -2.162, 0.764], [-10.809, -4.324, 2.293], [-6.486, -4.324, 2.293], [-6.486, 0.0, 2.293], [-2.162, 0.0, 2.293], [-8.647, -8.647, 3.822], [-4.324, -8.647, 3.822], [-4.324, -4.324, 3.822], [-8.647, -4.324, 3.822], [-8.647, -6.486, 5.35], [-4.324, -6.486, 5.35], [-4.324, -2.162, 5.35], [-8.647, -2.162, 5.35], [-2.16, -2.159, 6.868], [-6.484, -2.183, 6.892], [-10.808, -6.489, 6.869], [-6.485, -6.465, 6.891], [-10.79, -8.645, 8.391], [-2.141, -0.003, 8.39], [-2.156, -4.323, 8.393], [-6.452, -4.324, 8.467], [-4.3, -8.62, 9.909], [-4.298, -0.023, 9.906], [-8.668, -4.325, 9.936], [-4.25, -4.325, 9.995], [-8.664, -2.126, 11.439], [-8.658, -6.522, 11.44], [-4.29, -6.511, 11.521], [-4.3, -2.135, 11.516], [-6.536, -2.248, 12.984], [-2.148, -1.746, 13.034], [-10.781, -6.933, 13.039], [-6.527, -6.38, 12.983], [-6.25, -4.317, 14.54], [-6.318, -0.5, 14.745], [-6.314, -8.154, 14.712], [-10.357, -5.648, 15.042], [-1.723, -3.027, 15.034], [-8.028, -2.588, 15.63], [-8.008, -6.077, 15.621], [-4.215, -7.737, 15.911], [-4.175, -0.91, 15.886], [-4.433, -4.328, 16.116], [-7.097, -7.819, 17.28], [-7.104, -0.832, 17.281], [-2.845, -2.617, 17.342], [-11.492, -6.032, 17.346], [-7.028, -4.326, 17.293], [-0.943, -0.898, 17.877], [-9.579, -4.329, 17.936], [-9.588, -7.754, 17.882], [-5.288, -6.096, 18.032], [-5.288, -2.55, 18.027], [-3.428, -0.849, 19.183], [-7.767, -2.598, 19.158], [-3.44, -4.326, 19.202], [-7.764, -6.064, 19.159], [-12.079, -7.807, 19.179], [-5.952, -0.87, 20.229], [-1.624, -2.607, 20.212], [-5.959, -4.337, 20.23], [-10.27, -6.049, 20.206], [-5.955, -7.798, 20.235], [-8.484, -0.868, 21.181], [-4.159, -2.591, 21.206], [-8.48, -4.328, 21.179], [-4.159, -6.059, 21.206], [-8.486, -7.788, 21.181], [-2.273, -0.863, 22.198], [-6.59, -2.596, 22.193], [-2.274, -4.328, 22.194], [-6.591, -6.066, 22.195], [-10.92, -7.793, 22.196], [-4.786, -0.862, 23.229], [-9.122, -2.598, 23.187], [-4.781, -4.327, 23.229], [-9.124, -6.061, 23.194], [-4.783, -7.793, 23.225], [-7.297, -0.872, 24.246], [-2.993, -2.592, 24.278], [-7.29, -4.328, 24.216], [-11.639, -6.066, 24.279], [-7.3, -7.785, 24.247]]}}, {"contact_face": "(112)", "contact_strains_percent": [2.9, 2.5], "area_angstrom2": 93.5, "formula": "Ge57Te45W24Zn43", "electron_barrier_eV": 1.15, "hole_barrier_eV": 0.81, "interface_energy_J_per_m2": 1.27, "k_mesh": [4, 4, 1], "largest_force_eV_per_angstrom": 0.05, "relaxation_settled": true, "thickest_mixed_layer_angstrom": 0.0, "contact_atoms": 81, "contact_atoms_over_3.6_angstrom_from_the_semiconductors": 60, "structure_from_the_learned_potential": {"lattice_angstrom": [[4.324, 8.647, 0.0], [-8.647, 4.324, 0.0], [-0.861, -1.729, 42.435]], "species": ["Ge", "Ge", "Ge", "Ge", "Ge", "Ge", "Ge", "Ge", "W", "W", "W", "W", "Ge", "Ge", "Ge", "Ge", "Ge", "Ge", "Ge", "Ge", "Te", "Te", "Te", "Te", "Te", "Zn", "Zn", "Zn", "Zn", "Zn", "Te", "Te", "Te", "Te", "Te", "Zn", "Zn", "Zn", "Zn", "Zn", "Te", "Te", "Te", "Te", "Te", "Zn", "Zn", "Zn", "Zn", "Zn", "Te", "Te", "Te", "Te", "Te", "Zn", "Zn", "Zn", "Zn", "Zn", "Te", "Te", "Te", "Te", "Te", "Zn", "Zn", "Zn", "Zn", "Zn", "Te", "Te", "Te", "Te", "Te", "Zn", "Zn", "Zn", "Zn", "Zn", "Te", "Te", "Te", "Te", "Te", "Zn", "Zn", "Zn", "Zn", "Zn", "Te", "Te", "Te", "Te", "Te", "Zn", "Zn", "Zn", "Zn", "Zn", "Te", "Te", "Te", "Te", "Te", "Zn", "Zn", "Zn", "Ge", "Ge", "Ge", "Ge", "Ge", "Ge", "Ge", "Ge", "Ge", "W", "W", "W", "W", "Ge", "Ge", "Ge", "Ge", "Ge", "Ge", "Ge", "Ge", "W", "W", "W", "W", "Ge", "Ge", "Ge", "Ge", "Ge", "Ge", "Ge", "Ge", "W", "W", "W", "W", "Ge", "Ge", "Ge", "Ge", "Ge", "Ge", "Ge", "Ge", "W", "W", "W", "W", "Ge", "Ge", "Ge", "Ge", "Ge", "Ge", "Ge", "Ge", "W", "W", "W", "W"], "cartesian_positions_angstrom": [[0.837, 10.104, -18.104], [-1.348, 5.692, -18.09], [-3.544, 12.166, -17.912], [-5.634, 7.819, -17.729], [-1.235, 8.39, -17.362], [2.964, 6.23, -17.242], [0.744, 1.978, -17.204], [-3.647, 4.236, -17.098], [-1.302, 11.035, -16.84], [2.829, 9.036, -16.73], [0.717, 4.669, -16.73], [-3.334, 6.91, -16.68], [-1.428, 3.092, -16.09], [1.003, 7.3, -16.079], [-3.021, 9.387, -15.903], [-6.282, 4.519, -15.629], [0.69, 10.268, -15.375], [-1.211, 5.979, -15.345], [-8.621, 4.44, -14.711], [1.687, 3.977, -14.471], [-4.901, 6.463, -14.439], [-4.24, 10.764, -13.295], [-0.196, 6.953, -12.973], [0.016, 2.19, -12.976], [-4.155, 2.639, -12.931], [1.987, 5.489, -12.548], [-2.108, 10.737, -11.701], [-2.216, 2.053, -11.333], [-1.74, 6.458, -11.033], [-6.919, 6.336, -11.034], [2.159, 4.36, -10.076], [2.175, 8.461, -10.06], [-2.185, 8.74, -9.918], [-6.479, 4.12, -9.891], [-2.147, 4.255, -9.821], [0.106, 8.684, -8.464], [4.214, 8.626, -8.433], [-4.36, 8.684, -8.426], [0.064, 4.341, -8.365], [-4.34, 4.321, -8.328], [0.005, 10.793, -6.862], [-4.335, 6.518, -6.898], [-4.338, 10.809, -6.871], [0.015, 2.146, -6.895], [0.007, 6.521, -6.893], [2.162, 6.486, -5.35], [-2.162, 2.162, -5.35], [-2.162, 6.486, -5.35], [-2.162, 10.809, -5.35], [-6.486, 6.486, -5.35], [2.162, 8.647, -3.822], [-2.162, 4.324, -3.822], [-2.162, 8.647, -3.822], [-6.486, 4.324, -3.822], [-6.486, 8.647, -3.822], [-4.324, 8.647, -2.293], [0.0, 0.0, -2.293], [0.0, 4.324, -2.293], [0.0, 8.647, -2.293], [-4.324, 4.324, -2.293], [-4.324, 10.809, -0.764], [0.0, 2.162, -0.764], [0.0, 6.486, -0.764], [0.0, 10.809, -0.764], [-4.324, 6.486, -0.764], [-2.162, 6.486, 0.764], [-2.162, 10.809, 0.764], [-6.486, 6.486, 0.764], [2.162, 6.486, 0.764], [-2.162, 2.162, 0.764], [-2.162, 8.647, 2.293], [-6.486, 4.324, 2.293], [-6.486, 8.647, 2.293], [2.162, 8.647, 2.293], [-2.162, 4.324, 2.293], [0.0, 4.324, 3.822], [0.0, 8.647, 3.822], [-4.324, 4.324, 3.822], [-4.324, 8.647, 3.822], [-8.647, 4.324, 3.822], [0.0, 6.486, 5.35], [0.0, 10.809, 5.35], [-4.324, 6.486, 5.35], [-4.324, 10.809, 5.35], [0.0, 2.162, 5.35], [-6.48, 6.492, 6.862], [2.155, 6.479, 6.882], [-2.171, 2.143, 6.865], [-2.153, 6.464, 6.861], [-2.161, 10.837, 6.876], [-2.134, 8.641, 8.37], [-2.176, 4.3, 8.393], [-6.494, 4.355, 8.413], [-6.471, 8.635, 8.422], [2.153, 8.646, 8.428], [-0.03, 4.034, 9.904], [-4.245, 8.64, 9.92], [-4.305, 4.418, 9.936], [-0.021, 8.759, 9.937], [-0.017, 0.092, 9.966], [0.098, 6.358, 11.236], [-4.058, 10.837, 11.406], [-4.729, 6.555, 11.435], [-4.391, 2.281, 11.514], [-0.083, 2.092, 11.662], [2.348, 6.037, 12.512], [-2.289, 2.015, 13.194], [-2.098, 11.356, 13.253], [-0.969, 6.376, 13.677], [-3.43, 6.696, 13.7], [0.193, 8.755, 14.037], [-6.341, 8.749, 14.348], [-8.543, 4.522, 14.493], [2.18, 7.14, 15.034], [-4.386, 4.736, 14.997], [-2.272, 9.442, 15.064], [0.079, 2.92, 15.096], [-2.099, 1.18, 15.725], [-6.561, 3.466, 15.794], [-4.34, 7.846, 15.802], [0.082, 5.55, 15.817], [-2.103, 3.922, 16.142], [-6.393, 6.12, 16.227], [-4.328, 10.453, 16.324], [0.027, 8.222, 16.506], [-2.219, 6.638, 16.89], [-4.358, 2.346, 16.914], [2.145, 4.523, 17.099], [-0.027, 0.215, 17.118], [-2.172, 9.405, 17.747], [2.143, 7.224, 17.754], [-4.36, 5.063, 17.72], [-0.028, 2.903, 17.769], [-2.156, 1.283, 18.369], [-6.434, 3.413, 18.403], [-0.012, 5.566, 18.406], [-4.26, 7.726, 18.395], [-4.377, 10.488, 19.081], [-0.071, 8.329, 19.091], [-6.538, 6.167, 19.058], [-2.238, 4.002, 18.978], [-2.188, 6.686, 19.705], [2.141, 4.529, 19.765], [-4.349, 2.364, 19.722], [-0.025, 0.199, 19.759], [2.176, 7.21, 20.406], [-2.157, 9.382, 20.394], [0.008, 2.881, 20.409], [-4.305, 5.035, 20.394], [-4.401, 7.784, 21.104], [-0.058, 5.616, 21.069], [-6.555, 3.471, 21.144], [-2.228, 1.31, 21.067], [-2.188, 3.985, 21.711], [-6.517, 6.14, 21.772], [-0.03, 8.315, 21.715], [-4.356, 10.479, 21.776], [2.167, 4.491, 22.459], [-2.167, 6.67, 22.378], [0.003, 0.187, 22.48], [-4.32, 2.365, 22.458], [-4.45, 5.124, 23.143], [-0.026, 2.909, 23.106], [-2.271, 9.426, 23.063], [2.093, 7.236, 23.1], [-2.187, 1.288, 23.697], [-6.539, 3.446, 23.822], [-0.029, 5.61, 23.684], [-4.371, 7.784, 23.742]]}, "structure_relaxed_in_r2scan": {"lattice_angstrom": [[4.324, 8.647, 0.0], [-8.647, 4.324, 0.0], [-0.842, -1.733, 42.447]], "species": ["Ge", "Ge", "Ge", "Ge", "Ge", "Ge", "Ge", "Ge", "W", "W", "W", "W", "Ge", "Ge", "Ge", "Ge", "Ge", "Ge", "Ge", "Ge", "Te", "Te", "Te", "Te", "Te", "Zn", "Zn", "Zn", "Zn", "Zn", "Te", "Te", "Te", "Te", "Te", "Zn", "Zn", "Zn", "Zn", "Zn", "Te", "Te", "Te", "Te", "Te", "Zn", "Zn", "Zn", "Zn", "Zn", "Te", "Te", "Te", "Te", "Te", "Zn", "Zn", "Zn", "Zn", "Zn", "Te", "Te", "Te", "Te", "Te", "Zn", "Zn", "Zn", "Zn", "Zn", "Te", "Te", "Te", "Te", "Te", "Zn", "Zn", "Zn", "Zn", "Zn", "Te", "Te", "Te", "Te", "Te", "Zn", "Zn", "Zn", "Zn", "Zn", "Te", "Te", "Te", "Te", "Te", "Zn", "Zn", "Zn", "Zn", "Zn", "Te", "Te", "Te", "Te", "Te", "Zn", "Zn", "Zn", "Ge", "Ge", "Ge", "Ge", "Ge", "Ge", "Ge", "Ge", "Ge", "W", "W", "W", "W", "Ge", "Ge", "Ge", "Ge", "Ge", "Ge", "Ge", "Ge", "W", "W", "W", "W", "Ge", "Ge", "Ge", "Ge", "Ge", "Ge", "Ge", "Ge", "W", "W", "W", "W", "Ge", "Ge", "Ge", "Ge", "Ge", "Ge", "Ge", "Ge", "W", "W", "W", "W", "Ge", "Ge", "Ge", "Ge", "Ge", "Ge", "Ge", "Ge", "W", "W", "W", "W"], "cartesian_positions_angstrom": [[0.816, 10.117, -18.104], [-1.361, 5.692, -18.062], [-3.582, 12.142, -17.88], [-5.638, 7.842, -17.747], [-1.283, 8.403, -17.334], [2.869, 6.265, -17.187], [0.707, 1.995, -17.154], [-3.652, 4.232, -17.072], [-1.335, 11.052, -16.853], [2.805, 9.072, -16.764], [0.674, 4.649, -16.761], [-3.358, 6.92, -16.686], [-1.451, 3.102, -16.086], [0.902, 7.388, -16.069], [-3.031, 9.41, -15.827], [-6.266, 4.562, -15.662], [0.647, 10.301, -15.385], [-1.182, 6.048, -15.332], [-8.615, 4.466, -14.755], [1.702, 4.004, -14.502], [-4.892, 6.492, -14.419], [-4.264, 10.774, -13.317], [-0.239, 6.991, -12.935], [0.059, 2.174, -12.978], [-4.108, 2.628, -12.938], [1.936, 5.5, -12.547], [-2.096, 10.696, -11.764], [-2.181, 2.009, -11.348], [-1.754, 6.42, -10.998], [-6.879, 6.313, -11.052], [2.166, 4.342, -10.077], [2.192, 8.444, -10.039], [-2.18, 8.729, -9.922], [-6.464, 4.092, -9.911], [-2.14, 4.21, -9.809], [0.111, 8.685, -8.475], [4.24, 8.623, -8.439], [-4.353, 8.682, -8.432], [0.073, 4.334, -8.367], [-4.342, 4.311, -8.337], [0.006, 10.784, -6.857], [-4.335, 6.512, -6.898], [-4.337, 10.808, -6.867], [0.022, 2.14, -6.89], [0.01, 6.518, -6.891], [2.162, 6.486, -5.35], [-2.162, 2.162, -5.35], [-2.162, 6.486, -5.35], [-2.162, 10.809, -5.35], [-6.486, 6.486, -5.35], [2.162, 8.647, -3.822], [-2.162, 4.324, -3.822], [-2.162, 8.647, -3.822], [-6.486, 4.324, -3.822], [-6.486, 8.647, -3.822], [-4.324, 8.647, -2.293], [0.0, 0.0, -2.293], [0.0, 4.324, -2.293], [0.0, 8.647, -2.293], [-4.324, 4.324, -2.293], [-4.324, 10.809, -0.764], [0.0, 2.162, -0.764], [0.0, 6.486, -0.764], [0.0, 10.809, -0.764], [-4.324, 6.486, -0.764], [-2.162, 6.486, 0.764], [-2.162, 10.809, 0.764], [-6.486, 6.486, 0.764], [2.162, 6.486, 0.764], [-2.162, 2.162, 0.764], [-2.162, 8.647, 2.293], [-6.486, 4.324, 2.293], [-6.486, 8.647, 2.293], [2.162, 8.647, 2.293], [-2.162, 4.324, 2.293], [0.0, 4.324, 3.822], [0.0, 8.647, 3.822], [-4.324, 4.324, 3.822], [-4.324, 8.647, 3.822], [-8.647, 4.324, 3.822], [0.0, 6.486, 5.35], [0.0, 10.809, 5.35], [-4.324, 6.486, 5.35], [-4.324, 10.809, 5.35], [0.0, 2.162, 5.35], [-6.478, 6.49, 6.869], [2.152, 6.474, 6.889], [-2.169, 2.148, 6.865], [-2.152, 6.468, 6.872], [-2.164, 10.841, 6.886], [-2.13, 8.645, 8.379], [-2.166, 4.3, 8.393], [-6.489, 4.36, 8.413], [-6.459, 8.63, 8.414], [2.144, 8.653, 8.411], [-0.011, 4.07, 9.903], [-4.24, 8.617, 9.935], [-4.294, 4.428, 9.942], [-0.013, 8.794, 9.952], [-0.034, 0.103, 9.943], [0.11, 6.394, 11.228], [-4.071, 10.852, 11.38], [-4.748, 6.536, 11.46], [-4.384, 2.3, 11.538], [-0.069, 2.101, 11.635], [2.351, 5.905, 12.456], [-2.26, 1.983, 13.156], [-2.14, 11.322, 13.244], [-0.942, 6.388, 13.691], [-3.404, 6.74, 13.718], [0.196, 8.759, 14.038], [-6.293, 8.733, 14.32], [-8.521, 4.59, 14.53], [2.173, 7.082, 15.056], [-4.386, 4.725, 14.984], [-2.235, 9.421, 15.106], [0.124, 2.946, 15.078], [-2.088, 1.142, 15.707], [-6.566, 3.456, 15.792], [-4.322, 7.822, 15.832], [0.092, 5.547, 15.862], [-2.086, 3.891, 16.105], [-6.385, 6.113, 16.217], [-4.324, 10.446, 16.279], [0.008, 8.232, 16.496], [-2.221, 6.622, 16.891], [-4.372, 2.366, 16.975], [2.148, 4.511, 17.1], [-0.025, 0.224, 17.137], [-2.166, 9.399, 17.753], [2.13, 7.223, 17.724], [-4.356, 5.061, 17.71], [-0.036, 2.885, 17.76], [-2.165, 1.272, 18.381], [-6.442, 3.41, 18.414], [-0.023, 5.567, 18.425], [-4.252, 7.728, 18.42], [-4.378, 10.474, 19.075], [-0.076, 8.326, 19.1], [-6.526, 6.16, 19.063], [-2.243, 3.995, 18.987], [-2.183, 6.677, 19.746], [2.142, 4.523, 19.783], [-4.344, 2.354, 19.758], [-0.026, 0.184, 19.778], [2.169, 7.206, 20.397], [-2.164, 9.38, 20.406], [0.002, 2.874, 20.401], [-4.301, 5.032, 20.409], [-4.41, 7.781, 21.15], [-0.071, 5.612, 21.109], [-6.568, 3.472, 21.167], [-2.238, 1.31, 21.103], [-2.191, 3.987, 21.729], [-6.531, 6.132, 21.779], [-0.045, 8.301, 21.734], [-4.364, 10.481, 21.783], [2.159, 4.483, 22.499], [-2.185, 6.674, 22.421], [0.0, 0.18, 22.522], [-4.335, 2.363, 22.486], [-4.441, 5.092, 23.162], [-0.032, 2.902, 23.112], [-2.272, 9.439, 23.08], [2.096, 7.228, 23.105], [-2.198, 1.283, 23.718], [-6.531, 3.457, 23.852], [-0.035, 5.6, 23.718], [-4.394, 7.772, 23.814]]}}, {"contact_face": "(001)", "contact_strains_percent": [2.9, 2.9], "area_angstrom2": 93.5, "formula": "Ge53Te40W24Zn35", "electron_barrier_eV": 1.27, "hole_barrier_eV": 0.69, "interface_energy_J_per_m2": 1.6, "k_mesh": [4, 4, 1], "largest_force_eV_per_angstrom": 0.112, "relaxation_settled": true, "thickest_mixed_layer_angstrom": 0.0, "contact_atoms": 77, "contact_atoms_over_3.6_angstrom_from_the_semiconductors": 62, "structure_from_the_learned_potential": {"lattice_angstrom": [[4.324, 8.647, 0.0], [-8.647, 4.324, 0.0], [2.487, 0.179, 38.2]], "species": ["W", "W", "W", "W", "W", "W", "W", "W", "Ge", "Ge", "Ge", "Ge", "Ge", "Ge", "Ge", "Ge", "Ge", "Ge", "Te", "Te", "Te", "Te", "Te", "Zn", "Zn", "Zn", "Zn", "Zn", "Te", "Te", "Te", "Te", "Te", "Zn", "Zn", "Zn", "Zn", "Zn", "Te", "Te", "Te", "Te", "Te", "Zn", "Zn", "Zn", "Zn", "Zn", "Te", "Te", "Te", "Te", "Te", "Zn", "Zn", "Zn", "Zn", "Zn", "Te", "Te", "Te", "Te", "Te", "Zn", "Zn", "Zn", "Zn", "Zn", "Te", "Te", "Te", "Te", "Te", "Zn", "Zn", "Zn", "Zn", "Zn", "Te", "Te", "Te", "Te", "Te", "Zn", "Zn", "Zn", "Zn", "Zn", "Te", "Te", "Te", "Te", "Te", "Ge", "Ge", "Ge", "Ge", "Ge", "Ge", "Ge", "Ge", "Ge", "Ge", "Ge", "W", "W", "W", "W", "W", "W", "W", "W", "Ge", "Ge", "Ge", "Ge", "Ge", "Ge", "Ge", "Ge", "Ge", "Ge", "Ge", "Ge", "Ge", "Ge", "Ge", "Ge", "W", "W", "W", "W", "W", "W", "W", "W", "Ge", "Ge", "Ge", "Ge", "Ge", "Ge", "Ge", "Ge", "Ge", "Ge", "Ge", "Ge", "Ge", "Ge", "Ge", "Ge"], "cartesian_positions_angstrom": [[-5.942, 8.089, -14.096], [-2.696, 9.203, -14.094], [-4.834, 4.873, -14.083], [-3.8, 12.424, -14.081], [-0.552, 2.66, -14.073], [0.568, 10.313, -14.069], [-1.612, 5.96, -13.975], [1.625, 7.009, -13.974], [0.532, 4.643, -12.755], [-0.516, 8.34, -12.75], [2.711, 9.203, -12.739], [-2.697, 3.769, -12.738], [-6.966, 5.833, -12.708], [-1.666, 11.468, -12.703], [-4.831, 10.242, -12.678], [-3.807, 7.052, -12.675], [-1.316, 6.353, -11.203], [1.291, 6.638, -11.202], [-6.482, 4.326, -10.118], [-6.469, 8.667, -9.934], [-2.174, 8.644, -9.927], [-2.152, 4.122, -9.889], [2.158, 8.867, -9.89], [-8.543, 4.272, -8.485], [-4.427, 4.375, -8.48], [-4.325, 8.647, -8.373], [0.094, 4.269, -8.354], [-0.085, 8.704, -8.351], [-0.007, 10.876, -6.881], [-4.335, 6.478, -6.883], [-4.312, 10.819, -6.883], [0.009, 2.098, -6.882], [0.001, 6.486, -6.889], [2.162, 6.486, -5.35], [-2.162, 2.162, -5.35], [-2.162, 6.486, -5.35], [-2.162, 10.809, -5.35], [-6.486, 6.486, -5.35], [2.162, 8.647, -3.822], [-2.162, 4.324, -3.822], [-2.162, 8.647, -3.822], [-6.486, 4.324, -3.822], [-6.486, 8.647, -3.822], [-4.324, 8.647, -2.293], [0.0, 0.0, -2.293], [0.0, 4.324, -2.293], [0.0, 8.647, -2.293], [-4.324, 4.324, -2.293], [-4.324, 10.809, -0.764], [0.0, 2.162, -0.764], [0.0, 6.486, -0.764], [0.0, 10.809, -0.764], [-4.324, 6.486, -0.764], [-2.162, 6.486, 0.764], [-2.162, 10.809, 0.764], [-6.486, 6.486, 0.764], [2.162, 6.486, 0.764], [-2.162, 2.162, 0.764], [-2.162, 8.647, 2.293], [-6.486, 4.324, 2.293], [-6.486, 8.647, 2.293], [2.162, 8.647, 2.293], [-2.162, 4.324, 2.293], [0.0, 4.324, 3.822], [0.0, 8.647, 3.822], [-4.324, 4.324, 3.822], [-4.324, 8.647, 3.822], [-8.647, 4.324, 3.822], [0.0, 6.486, 5.35], [0.0, 10.809, 5.35], [-4.324, 6.486, 5.35], [-4.324, 10.809, 5.35], [0.0, 2.162, 5.35], [-6.49, 6.473, 6.865], [2.165, 6.463, 6.876], [-2.16, 2.177, 6.862], [-2.163, 6.478, 6.873], [-2.164, 10.818, 6.885], [2.258, 8.656, 8.356], [-2.216, 8.636, 8.39], [2.078, 4.287, 8.414], [-6.482, 4.342, 8.436], [-2.19, 4.32, 8.427], [0.049, 8.635, 9.742], [-4.414, 8.627, 9.916], [-4.331, 4.402, 9.967], [-0.089, 4.256, 10.012], [-8.616, 4.359, 10.02], [0.048, 10.76, 11.351], [0.243, 6.545, 11.357], [-4.516, 10.764, 11.484], [0.224, 2.142, 11.605], [-4.312, 6.538, 11.656], [-2.205, 9.96, 12.425], [-1.945, 7.451, 12.452], [-1.764, 1.572, 13.535], [1.924, 8.144, 14.789], [-7.818, 5.034, 14.817], [-0.208, 3.955, 14.815], [-3.472, 2.923, 14.833], [-5.561, 9.37, 14.831], [-1.38, 7.192, 14.868], [-2.332, 10.426, 14.867], [-4.537, 6.151, 14.913], [-0.206, 9.346, 16.194], [-6.694, 7.202, 16.192], [-4.523, 11.522, 16.192], [-2.378, 5.04, 16.198], [0.844, 6.135, 16.2], [-5.617, 3.933, 16.202], [-3.43, 8.302, 16.24], [-1.257, 1.813, 16.242], [-2.36, 10.446, 17.487], [-1.278, 7.207, 17.485], [1.969, 8.299, 17.43], [-5.629, 9.376, 17.435], [-4.529, 6.114, 17.474], [-3.449, 2.864, 17.446], [-0.21, 3.963, 17.436], [-7.76, 5.041, 17.434], [-4.534, 11.534, 18.841], [-3.454, 8.286, 18.861], [-0.193, 9.364, 18.854], [0.88, 6.13, 18.846], [-6.702, 7.204, 18.84], [-5.608, 3.956, 18.853], [-2.362, 5.03, 18.851], [-1.286, 1.796, 18.875], [1.956, 8.28, 20.187], [-5.62, 9.37, 20.173], [-2.375, 10.449, 20.184], [-1.284, 7.203, 20.182], [-0.199, 3.972, 20.173], [-7.776, 5.035, 20.171], [-4.537, 6.118, 20.166], [-3.452, 2.883, 20.178], [-4.529, 11.517, 21.483], [-3.44, 8.28, 21.493], [-0.215, 9.37, 21.494], [0.874, 6.134, 21.486], [-6.684, 7.198, 21.48], [-5.613, 3.951, 21.492], [-2.366, 5.054, 21.489], [-1.29, 1.808, 21.493], [1.964, 8.275, 22.893], [-5.619, 9.378, 22.886], [-2.395, 10.443, 22.916], [-1.261, 7.21, 22.916], [-0.173, 3.987, 22.86], [-7.804, 5.021, 22.859], [-4.537, 6.117, 22.876], [-3.443, 2.889, 22.879]]}, "structure_relaxed_in_r2scan": {"lattice_angstrom": [[4.324, 8.647, 0.0], [-8.647, 4.324, 0.0], [2.487, 0.171, 38.223]], "species": ["W", "W", "W", "W", "W", "W", "W", "W", "Ge", "Ge", "Ge", "Ge", "Ge", "Ge", "Ge", "Ge", "Ge", "Ge", "Te", "Te", "Te", "Te", "Te", "Zn", "Zn", "Zn", "Zn", "Zn", "Te", "Te", "Te", "Te", "Te", "Zn", "Zn", "Zn", "Zn", "Zn", "Te", "Te", "Te", "Te", "Te", "Zn", "Zn", "Zn", "Zn", "Zn", "Te", "Te", "Te", "Te", "Te", "Zn", "Zn", "Zn", "Zn", "Zn", "Te", "Te", "Te", "Te", "Te", "Zn", "Zn", "Zn", "Zn", "Zn", "Te", "Te", "Te", "Te", "Te", "Zn", "Zn", "Zn", "Zn", "Zn", "Te", "Te", "Te", "Te", "Te", "Zn", "Zn", "Zn", "Zn", "Zn", "Te", "Te", "Te", "Te", "Te", "Ge", "Ge", "Ge", "Ge", "Ge", "Ge", "Ge", "Ge", "Ge", "Ge", "Ge", "W", "W", "W", "W", "W", "W", "W", "W", "Ge", "Ge", "Ge", "Ge", "Ge", "Ge", "Ge", "Ge", "Ge", "Ge", "Ge", "Ge", "Ge", "Ge", "Ge", "Ge", "W", "W", "W", "W", "W", "W", "W", "W", "Ge", "Ge", "Ge", "Ge", "Ge", "Ge", "Ge", "Ge", "Ge", "Ge", "Ge", "Ge", "Ge", "Ge", "Ge", "Ge"], "cartesian_positions_angstrom": [[-5.937, 8.09, -14.066], [-2.7, 9.212, -14.068], [-4.848, 4.883, -14.057], [-3.792, 12.414, -14.054], [-0.543, 2.651, -14.038], [0.552, 10.325, -14.036], [-1.63, 5.986, -13.936], [1.639, 6.991, -13.938], [0.521, 4.644, -12.746], [-0.511, 8.328, -12.747], [2.714, 9.201, -12.712], [-2.706, 3.778, -12.711], [-6.958, 5.81, -12.664], [-1.674, 11.482, -12.666], [-4.833, 10.275, -12.659], [-3.812, 7.026, -12.66], [-1.299, 6.328, -11.206], [1.311, 6.646, -11.204], [-6.487, 4.329, -10.096], [-6.475, 8.64, -9.962], [-2.166, 8.66, -9.966], [-2.148, 4.103, -9.881], [2.149, 8.876, -9.88], [-8.56, 4.266, -8.483], [-4.412, 4.384, -8.483], [-4.32, 8.648, -8.412], [0.109, 4.268, -8.355], [-0.104, 8.705, -8.355], [-0.014, 10.875, -6.878], [-4.332, 6.488, -6.888], [-4.314, 10.809, -6.888], [0.014, 2.099, -6.877], [-0.0, 6.486, -6.893], [2.162, 6.486, -5.35], [-2.162, 2.162, -5.35], [-2.162, 6.486, -5.35], [-2.162, 10.809, -5.35], [-6.486, 6.486, -5.35], [2.162, 8.647, -3.822], [-2.162, 4.324, -3.822], [-2.162, 8.647, -3.822], [-6.486, 4.324, -3.822], [-6.486, 8.647, -3.822], [-4.324, 8.647, -2.293], [0.0, 0.0, -2.293], [0.0, 4.324, -2.293], [0.0, 8.647, -2.293], [-4.324, 4.324, -2.293], [-4.324, 10.809, -0.764], [0.0, 2.162, -0.764], [0.0, 6.486, -0.764], [0.0, 10.809, -0.764], [-4.324, 6.486, -0.764], [-2.162, 6.486, 0.764], [-2.162, 10.809, 0.764], [-6.486, 6.486, 0.764], [2.162, 6.486, 0.764], [-2.162, 2.162, 0.764], [-2.162, 8.647, 2.293], [-6.486, 4.324, 2.293], [-6.486, 8.647, 2.293], [2.162, 8.647, 2.293], [-2.162, 4.324, 2.293], [0.0, 4.324, 3.822], [0.0, 8.647, 3.822], [-4.324, 4.324, 3.822], [-4.324, 8.647, 3.822], [-8.647, 4.324, 3.822], [0.0, 6.486, 5.35], [0.0, 10.809, 5.35], [-4.324, 6.486, 5.35], [-4.324, 10.809, 5.35], [0.0, 2.162, 5.35], [-6.491, 6.485, 6.871], [2.168, 6.462, 6.881], [-2.158, 2.176, 6.867], [-2.165, 6.479, 6.87], [-2.163, 10.824, 6.892], [2.272, 8.655, 8.353], [-2.22, 8.635, 8.375], [2.076, 4.297, 8.418], [-6.485, 4.357, 8.429], [-2.187, 4.326, 8.419], [0.05, 8.634, 9.712], [-4.412, 8.639, 9.912], [-4.332, 4.409, 9.956], [-0.105, 4.282, 10.026], [-8.604, 4.378, 10.036], [0.055, 10.762, 11.298], [0.251, 6.571, 11.366], [-4.484, 10.768, 11.482], [0.253, 2.177, 11.613], [-4.299, 6.541, 11.644], [-2.168, 9.988, 12.43], [-1.939, 7.458, 12.454], [-1.707, 1.595, 13.527], [1.934, 8.174, 14.794], [-7.804, 5.024, 14.806], [-0.217, 3.947, 14.818], [-3.482, 2.916, 14.817], [-5.609, 9.352, 14.789], [-1.39, 7.191, 14.859], [-2.329, 10.439, 14.859], [-4.551, 6.169, 14.891], [-0.201, 9.338, 16.158], [-6.706, 7.197, 16.18], [-4.52, 11.504, 16.177], [-2.386, 5.05, 16.164], [0.822, 6.119, 16.202], [-5.627, 3.94, 16.2], [-3.446, 8.294, 16.222], [-1.249, 1.802, 16.214], [-2.363, 10.438, 17.482], [-1.289, 7.213, 17.481], [1.975, 8.284, 17.427], [-5.638, 9.366, 17.411], [-4.53, 6.121, 17.465], [-3.445, 2.859, 17.425], [-0.226, 3.951, 17.434], [-7.772, 5.04, 17.432], [-4.536, 11.523, 18.855], [-3.462, 8.286, 18.882], [-0.197, 9.364, 18.869], [0.875, 6.123, 18.858], [-6.706, 7.197, 18.854], [-5.617, 3.95, 18.861], [-2.369, 5.03, 18.86], [-1.28, 1.792, 18.888], [1.952, 8.271, 20.203], [-5.617, 9.368, 20.186], [-2.369, 10.445, 20.21], [-1.297, 7.196, 20.204], [-0.199, 3.97, 20.179], [-7.783, 5.023, 20.178], [-4.543, 6.116, 20.181], [-3.443, 2.875, 20.188], [-4.53, 11.517, 21.502], [-3.449, 8.272, 21.517], [-0.212, 9.37, 21.511], [0.865, 6.124, 21.508], [-6.697, 7.188, 21.502], [-5.616, 3.95, 21.51], [-2.372, 5.043, 21.504], [-1.289, 1.804, 21.515], [1.944, 8.278, 22.922], [-5.611, 9.364, 22.92], [-2.407, 10.424, 22.948], [-1.256, 7.218, 22.949], [-0.175, 3.986, 22.901], [-7.81, 5.008, 22.901], [-4.535, 6.108, 22.918], [-3.456, 2.888, 22.916]]}}], "notes_on_the_results": {"notes": ["in cell 4 the two interfaces together are rich in the semiconductor's anions, as the search could choose among a face's endings and add atoms; a real contact with fewer to draw on could have another barrier", "the search could add or remove atoms at the chemical potentials given, as if from a reservoir, and the interface energy includes what that gained; had the two crystals been their only source, with pure elements left over, the same cells would give 1.55 J/m², or less if those elements reacted in turn", "the calculated gap is 0.2 to 0.4 eV narrower than the measured one"]}, "run_times": ["structure search with the learned potential PET-MAD, 5 runs (138 to 202 atoms): 644 to 1,281 s each on 16 vCPUs (AMD EPYC).", "r²SCAN relaxation in our DFT code, 2 runs (169 to 202 atoms): 235 to 321 s each on 60 vCPUs (Intel Xeon).", "r²SCAN single point in our DFT code (202 atoms): 1,020 s on 60 vCPUs (Intel Xeon).", "r²SCAN relaxation in our DFT code, 2 runs (138 to 152 atoms): 298 to 533 s each on 16 vCPUs (AMD EPYC).", "r²SCAN single point in our DFT code, 3 runs (138 to 169 atoms): 273 to 404 s each on 60 vCPUs (Intel Xeon)."]}